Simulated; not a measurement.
{"formula": "Rb3Ca2SnCl9", "space_group": "P-3m1", "property": "band gap", "method": {"name": "HSE06, without phonons or spin–orbit coupling, but for the values that name the coupling", "program": "dft"}, "notes": ["The change that spin–orbit coupling makes to the gap is from HSE06 made self-consistent with it."], "values": {"band_gap_eV": 4.63, "gap_type": "indirect", "valence_top_at": "H", "conduction_bottom_at": "A", "least_direct_gap_eV": 4.81, "least_direct_gap_at": "A", "band_gap_with_spin_orbit_eV": 4.51, "least_direct_gap_with_spin_orbit_eV": 4.69}, "structure": {"cell": {"a": 7.632, "c": 9.359}, "sites": [["Rb", "1a", 0, 0, 0], ["Rb", "2d", "1/3", "2/3", 0.3364], ["Ca", "2d", "1/3", "2/3", 0.8397], ["Sn", "1b", 0, 0, 0.5], ["Cl", "3e", 0.5, 0, 0], ["Cl", "6i", 0.17, 0.83, 0.6717]], "relaxed_in": "r²SCAN+rVV10", "starting_structure": "a calculated one from the Alexandria database"}, "ground_state": {"method": "r²SCAN+rVV10", "program": "dft", "energy_above_hull_meV_per_atom": 51, "band_gap_eV": 4.08, "band_gap_with_spin_orbit_eV": 3.95, "magnetic_order": "none"}, "notes_on_the_results": {"on_the_method": {"known_error": "In our tests on ten ionic halides to which it gave 4 to 6 eV, HSE06 was 1.1 to 2.6 eV narrower than the measured band gap."}}, "run_times": {"this_property": ["HSE06 single point with band energies, 2 runs (15 atoms, bands at 2 k-points): 17 s (9 k-points) and 42 s (18 k-points) on 16 vCPUs (Intel Xeon).", "HSE06+SOC single point with band energies (15 atoms, 9 k-points, bands at 2 k-points): 1.9 min on 16 vCPUs (Intel Xeon).", "Together these used 47 vCPU-minutes."]}}